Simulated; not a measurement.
{"material": "amorphous Zr₇₆Y₂₄ oxide", "family": "amorphous high-κ oxides", "design": {"base": "Zr", "second": "Y", "second_percent": 24, "third": null, "third_percent": 0, "fourth": null, "fourth_percent": 0, "nitrogen": 0}, "nominal_atomic_percent": {"O": 65.28, "Y": 8.33, "Zr": 26.39}, "method": "One cell of this glass, which learned potentials quenched from the melt and DFT then relaxed. One cell's values scatter about the glass's. Springs kept the hot anions from pairing. So fast a quench leaves more disorder than a real glass has, and the composition may really crystallise or unmix. VASP then calculated the cells in r²SCAN+rVV10 at one k-point, without spin. A cell counts as relaxed if no force is over 0.15 eV/Å. A learned potential proposes how the ions follow a strain or a field, and directions in which it slides are pinned. That can leave one cell's modulus a fifth too high. The moduli are Voigt's averages, an upper bound. Neighbours are counted within 1.32 times the cation's usual distance to its three nearest anions, and their means are over the cations. The mean bond length averages each kind of bond's median. The formation energy is from the elements' crystals and molecules, whose runs had their own cutoff and k-meshes, with no correction. The electrons' responses are plain r²SCAN's. The spectrum is of independent electrons on a finer mesh, with the empty bands raised by HSE06's shift. Tauc's line is fitted where α is 30,000 to 200,000 per cm, and no gap is given where it ends well below the cells' lowest transitions. The index is at 633 nm, from ε∞ in a finite field, with that spectrum's dispersion.", "check_against_measurements": {"summary": "Against measurements on dense films and bulk glasses of oxides and oxynitrides, this method's mean error, and its root-mean-square error in a change, were: density 1% low and 5% (45 cases); Young's modulus 18% low and 21% (29 cases); index 1% high and 3% (34 cases); dielectric constant κ 3% low and 37% (76 cases); Tauc gap 13% low and 23% (31 cases, and 1 with no value). Over amorphous materials of all sorts, they were 1% high and 2% for 50 bond lengths, and 1% high and 13% for 53 coordination numbers. No formation energy or thermal conductivity was compared.", "properties": {"density": {"bar": "met", "least_change_taken_as_resolved": "12%"}, "Young's modulus": {"bar": "missed, with an error in a change of 21% (23% among films), against a bar of 11% and 64% for predicting no change", "least_change_taken_as_resolved": "26%"}, "refractive index": {"bar": "missed, with an error in a change of 4.1% among films, against a bar of 3.5% and 19% for predicting no change", "least_change_taken_as_resolved": "7%"}, "dielectric constant κ": {"bar": "missed, with an error in a change of 37% (45% among films), against a bar of 15% and 90% for predicting no change", "least_change_taken_as_resolved": "57%"}, "Tauc gap": {"bar": "missed, with an error in a change of 23%, against a bar of 9% and 39% for predicting no change", "least_change_taken_as_resolved": "26%"}, "mean bond length": {"bar": "missed, with an error in a change of 2.7% among films, against a bar of 2% and 22% for predicting no change", "least_change_taken_as_resolved": "4%"}, "mean coordination number": {"bar": "missed, with an error in a change of 13% (15% among films), against a bar of 10% and 69% for predicting no change", "least_change_taken_as_resolved": "17%"}}}, "known_limit": "In the comparison with measurements, five of nine films with much La or Zr had a calculated κ of 1.6 to 1.8 times the measured one, though two of LaLuO₃ had a third too little. So a rise in κ that comes from adding either may not be real.", "atoms_in_the_cell": {"O": 64, "Y": 8, "Zr": 26}, "density_g_per_cm3": 5.432, "youngs_modulus_gpa": 152.793, "mean_coordination": 6.588, "mean_bond_length_angstrom": 2.163, "formation_energy_ev_per_atom": -3.749, "static_dielectric_constant": 22.306, "refractive_index": 2.137, "tauc_gap_ev": 5.315, "bulk_modulus_gpa": 123.661, "shear_modulus_gpa": 59.036, "electronic_dielectric_constant": 4.418, "hse06_gap_between_levels_at_gamma_ev": 5.198, "failures": [], "structure_from_the_learned_potential": {"cubic_cell_side_angstrom": 10.847, "positions_angstrom": {"O": [[4.963, 2.358, 0.237], [3.58, 10.672, 6.25], [8.899, 10.68, 6.076], [4.428, 2.801, 3.36], [6.637, 8.347, 6.757], [7.171, 10.811, 8.859], [2.448, 4.389, 2.076], [5.258, 7.584, 1.692], [2.088, 1.898, 8.027], [4.212, 6.392, 3.811], [9.753, 5.49, 3.846], [0.084, 6.681, 9.475], [3.028, 9.15, 3.69], [9.77, 3.613, 5.676], [0.707, 9.943, 7.198], [0.657, 4.5, 7.412], [2.062, 2.101, 5.045], [0.744, 7.362, 6.682], [7.844, 3.874, 2.191], [6.884, 5.745, 4.43], [9.076, 7.259, 5.702], [2.529, 8.379, 9.035], [2.322, 2.837, 10.47], [6.629, 3.16, 4.918], [8.662, 1.402, 3.717], [1.997, 0.069, 10.351], [0.496, 0.051, 4.907], [2.991, 8.665, 1.154], [3.918, 7.458, 6.576], [5.674, 3.64, 9.039], [10.266, 1.4, 0.528], [2.337, 1.3, 2.332], [5.097, 8.631, 9.306], [5.725, 0.154, 3.359], [4.594, 4.749, 5.639], [7.768, 2.799, 7.53], [9.421, 8.753, 7.674], [10.657, 8.359, 0.926], [10.339, 10.216, 9.645], [9.056, 5.415, 7.524], [1.429, 5.269, 4.865], [4.601, 0.526, 9.243], [4.498, 2.505, 6.975], [8.221, 7.53, 9.595], [8.172, 7.285, 1.424], [0.511, 8.2, 4.15], [0.181, 10.528, 2.337], [7.635, 2.31, 10.847], [3.215, 4.529, 8.368], [10.319, 1.45, 8.002], [7.782, 10.243, 0.646], [8.879, 9.291, 3.916], [10.642, 5.086, 0.984], [5.163, 10.173, 0.773], [1.757, 6.772, 2.491], [10.557, 3.097, 2.788], [6.179, 8.485, 4.115], [6.262, 5.88, 7.312], [8.349, 4.838, 10.581], [5.014, 4.711, 1.629], [5.848, 6.077, 10.26], [2.992, 6.069, 10.573], [6.327, 0.358, 5.953], [10.487, 3.366, 9.737]], "Y": [[4.673, 1.346, 4.953], [5.381, 10.025, 7.496], [1.37, 4.841, 9.636], [8.215, 7.241, 3.563], [4.273, 6.573, 8.758], [2.554, 3.893, 6.346], [2.414, 7.34, 4.959], [6.578, 8.163, 0.084]], "Zr": [[4.797, 9.275, 2.742], [8.522, 3.352, 4.046], [9.469, 6.584, 0.093], [6.381, 4.274, 0.044], [7.533, 10.71, 4.423], [5.377, 4.561, 3.718], [9.338, 3.279, 0.785], [5.563, 6.993, 5.551], [3.445, 2.749, 1.59], [8.994, 10.736, 8.036], [0.694, 1.36, 3.417], [3.603, 6.36, 1.555], [0.677, 5.043, 2.857], [9.605, 3.415, 7.773], [8.032, 7.152, 7.632], [10.442, 5.678, 5.912], [0.635, 8.363, 8.516], [6.382, 0.739, 10.602], [1.309, 8.819, 2.361], [1.802, 0.582, 6.456], [10.227, 9.123, 5.588], [3.907, 2.536, 9.064], [0.721, 1.439, 9.72], [6.113, 3.798, 6.973], [3.526, 9.683, 10.308], [9.756, 10.22, 0.75]]}}, "structure_relaxed_by_dft": {"cubic_cell_side_angstrom": 10.788, "positions_angstrom": {"O": [[4.957, 2.367, 0.205], [3.374, 10.544, 6.293], [9.288, 0.328, 5.799], [4.568, 2.51, 3.143], [5.962, 8.036, 6.944], [6.948, 0.007, 8.974], [2.375, 4.413, 1.996], [5.25, 7.499, 1.747], [2.285, 1.653, 8.111], [4.323, 5.813, 3.688], [9.623, 5.607, 3.744], [0.248, 6.593, 9.371], [3.169, 8.933, 4.05], [9.699, 3.773, 5.638], [0.765, 9.85, 7.039], [0.756, 4.607, 7.383], [2.427, 2.321, 5.295], [0.395, 7.45, 6.929], [7.529, 3.979, 2.183], [6.982, 5.414, 4.473], [8.846, 7.316, 5.627], [2.543, 8.34, 8.618], [2.33, 2.708, 10.426], [6.942, 2.652, 4.817], [8.93, 1.521, 3.364], [1.515, 10.325, 10.005], [0.828, 0.002, 4.49], [2.982, 8.835, 1.444], [3.556, 6.572, 6.436], [5.863, 3.53, 8.952], [10.462, 1.431, 0.782], [2.158, 1.314, 2.248], [4.965, 8.565, 9.446], [5.715, 0.017, 3.717], [4.85, 4.067, 5.484], [8.024, 2.502, 7.587], [8.941, 9.093, 7.488], [10.287, 8.547, 10.628], [9.797, 0.156, 9.371], [8.962, 5.472, 7.467], [1.289, 5.282, 4.76], [4.342, 0.4, 9.447], [4.912, 2.038, 7.164], [8.05, 7.425, 9.403], [8.323, 7.292, 1.381], [0.564, 8.049, 4.511], [0.0, 10.055, 2.147], [7.694, 2.198, 0.176], [3.328, 4.4, 8.374], [10.645, 1.671, 7.556], [7.652, 10.12, 0.795], [8.577, 9.367, 4.023], [10.6, 5.102, 0.86], [5.08, 10.138, 0.952], [1.601, 6.903, 2.284], [10.464, 3.282, 2.702], [5.961, 8.034, 4.187], [6.229, 5.6, 7.175], [8.362, 4.722, 10.403], [4.895, 4.574, 1.485], [5.894, 6.005, 10.213], [3.07, 6.183, 10.524], [6.789, 0.186, 6.3], [10.503, 3.259, 9.684]], "Y": [[4.508, 1.456, 5.055], [5.288, 10.104, 7.617], [1.499, 4.851, 9.68], [7.993, 7.239, 3.52], [4.398, 6.5, 8.676], [2.681, 4.373, 6.172], [2.346, 8.405, 6.127], [6.572, 8.094, 0.131]], "Zr": [[4.808, 9.184, 2.879], [8.644, 3.567, 3.952], [9.438, 6.544, 10.662], [6.405, 4.192, 0.029], [7.649, 0.319, 4.45], [5.63, 4.208, 3.41], [9.378, 3.27, 0.732], [5.343, 6.508, 5.409], [3.351, 2.731, 1.534], [8.559, 0.445, 7.687], [0.282, 1.193, 2.907], [3.584, 6.288, 1.651], [0.658, 5.183, 2.82], [9.763, 3.598, 7.735], [7.799, 7.209, 7.459], [10.414, 5.878, 5.841], [0.523, 8.56, 8.776], [6.287, 0.702, 10.721], [1.475, 8.856, 2.897], [1.521, 0.872, 6.344], [9.971, 9.161, 5.641], [3.992, 2.489, 9.004], [0.785, 1.399, 9.503], [6.33, 3.533, 6.927], [3.414, 9.557, 10.343], [9.586, 10.27, 0.491]]}}, "run_times": ["melt and quench on the learned potential PET-MAD-S 1.6 (with VASP's single points, to correct its pressure), 6 runs (98 atoms): 3,206 to 6,811 s each on 4 vCPUs (Intel Xeon).", "r²SCAN+rVV10 relaxation in VASP, 6 runs (98 atoms): 372 to 3,156 s each on 16 vCPUs (AMD EPYC, Intel Xeon).", "r²SCAN response to a field in VASP, 4 runs (98 atoms): 1,116 to 2,721 s each on 16 vCPUs (AMD EPYC, Intel Xeon).", "r²SCAN+rVV10 force constants in VASP, 4 runs (98 atoms): 499 to 689 s each on 16 vCPUs (AMD EPYC, Intel Xeon).", "r²SCAN+rVV10 elastic constants in VASP, 6 runs (98 atoms): 729 to 1,443 s each on 16 vCPUs (AMD EPYC, Intel Xeon).", "HSE06 levels in VASP, 4 runs (98 atoms): 281 to 346 s each on 16 vCPUs (AMD EPYC).", "r²SCAN optical spectrum in VASP, 4 runs (98 atoms): 535 to 1,282 s each on 16 vCPUs (AMD EPYC, Intel Xeon)."]}